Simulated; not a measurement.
{"formula": "AgCuGeSe3", "space_group": "Cc", "property": "lattice thermal conductivity", "of": {"temperature_K": 600}, "method": {"name": "the phonons' Boltzmann equation with three-phonon, four-phonon and isotope scattering but none by electrons, and wave-like tunnelling between branches, on forces from r²SCAN", "program": "The DFT code, phono3py 4.13 and FourPhonon 1.3, with our own scripts for the force constants", "known_error": "In our tests near 300 K, some in PBEsol, crystals that were too anharmonic for this method or had imaginary modes came out at 0.3 to 4 times the measured value."}, "notes": ["Ag and Cu are ordered here on sites with like surroundings, over which a real sample may mix them at random. The conductivity is the ordered model's. Scattering by disorder is left out, so the disordered alloy's may be several times lower, above all where it mixes unlike masses.", "Wavevectors q are in the reciprocal axes of the conventional cell. After ≡ comes the shortest equivalent one.", "The remaining notes are on the crystal's structure and ground state.", "r²SCAN puts Cu's and Ag's filled d levels too high, so such a compound's gap is typically 0.6 to 1.1 eV too narrow, and can close."], "caution": "Some of these results are doubtful; see the notes after them.", "values": {"conductivity_W_per_m_K": null}, "structure": {"cell": {"a": 7.029, "b": 12.172, "c": 7.079, "beta": 111.36}, "sites": [["Ag", "4a", 0, 0.2505, 0], ["Cu", "4a", -0.0023, 0.0849, 0.4864], ["Ge", "4a", 0.0222, 0.417, 0.5151], ["Se", "4a", 0.3703, 0.0724, 0.6349], ["Se", "4a", 0.3823, 0.4305, 0.6252], ["Se", "4a", 0.4028, 0.2474, 0.103]], "relaxed_in": "r²SCAN", "starting_structure": "a calculated one from the Materials Project"}, "ground_state": {"method": "r²SCAN", "program": "dft", "energy_above_hull_meV_per_atom": 20, "magnetic_order": "none"}, "notes_on_the_results": {"notes": ["The conductivity isn't settled, since in displacements as large as thermal motion's at 600 K the cubic forces are 33.7% of the harmonic ones, and we trust force constants of the lattice at rest only up to 30%. The fitted force constants give no imaginary phonon.", "Its phonons' widths are on average 13.4% of their frequencies, where we trust this perturbation theory only up to 8%. Without four-phonon scattering, whose calculated rates are unsure once they are so high, the mean width would be 8.8%. The solution itself came to 0.56 W/(m K), as a mean over directions. That and the figures below may be far off, and count as no values. In our tests, crystals that were too anharmonic mostly came out at 0.4 to 0.9 times their measured conductivities, but CuI at 4 times. The force constants were fitted to the forces in 142 randomly displaced supercells, without the long-range forces of Born charges, for which the crystal's gap in r²SCAN is too narrow.", "By direction, the solution came to 0.53 W/(m K) along a, 0.56 along b and 0.57 along c, and its principal values are 0.53, 0.56 and 0.59. The lowest lies 17° from a.", "The heat capacity is 1.74 MJ/(m³ K). In displacements as large as classical thermal motion's, the cubic forces are 34% of the harmonic ones. The strongest bonds set that figure, which says little of a loosely held atom. Over all the modes, most of which carry little heat, the phonons' widths are on average 13.4% of their frequencies, and would be 8.8% without four-phonon scattering. Four-phonon collisions make 33% of the scattering of those that carry the heat.", "Half of the heat is carried by phonons below 22 cm⁻¹, and nine tenths below 82, in a spectrum that reaches 287 and whose widest gap runs from 218 to 241. Half is carried by free paths of over 21 nm, in modes that hold 0.22% of the heat capacity. Half is carried by phonons that are faster than 1.8 km/s, and half by those that live longer than 9.3 ps. These medians follow whichever modes still carry the heat, so more scattering can raise them.", "By frequency, in steps of 10 cm⁻¹ from zero, the shares of the heat are 9, 34, 25, 5, 6, 4, 4, 2, 3 and 3%, with 4% above 100. By branch, counted from the lowest at each wavevector, the first 6 carry 31, 28, 14, 1, 1 and 2%, and the other 30 together 24%.", "These are the 8 modes with the largest shares of the heat on this mesh of 810 wavevectors, each with its number of equivalent wavevectors, its frequency, speed and lifetime, and their joint share: branch 3 at q = (0, 1/5, 0), ×2, 23 cm⁻¹, 4.0 km/s, 15 ps, 4.4%; branch 1 at q = (0, 0, 1/9), ×2, 9 cm⁻¹, 1.7 km/s, 75 ps, 3.6%; branch 1 at q = (1/9, 1/5, 0), ×4, 14 cm⁻¹, 2.0 km/s, 27 ps, 3.4%; branch 2 at q = (0, 1/5, 0), ×2, 12 cm⁻¹, 2.1 km/s, 43 ps, 3.3%; branch 1 at q = (0, 1/5, 1/9), ×4, 14 cm⁻¹, 2.0 km/s, 27 ps, 3.3%; branch 1 at q = (0, 1/5, 0), ×2, 8 cm⁻¹, 1.4 km/s, 77 ps, 2.7%; branch 1 at q = (1/9, 0, 0), ×2, 9 cm⁻¹, 1.7 km/s, 51 ps, 2.6%; branch 2 at q = (1/9, 1/5, 0), ×4, 17 cm⁻¹, 2.0 km/s, 21 ps, 2.4%. The modes nearest Γ also stand for the longer waves that the mesh misses, so their shares, and those of the lowest frequencies, depend on the mesh. The four-phonon rates are sampled at random, so the lifetime and share of a mode that is scattered mostly that way can be far off.", "It would be 41% higher without four-phonon scattering, the same with one isotope of each element, and the same by relaxation times, which treat every collision as resisting the flow. Tunnelling between modes gives 33% of it, or 0.18 W/(m K), which is left out of the shares of the heat above. Our own correction for the longest sound waves, which phono3py's mesh samples poorly, gives 13% of the conductivity. In grains of 100 nm, whose walls scatter every phonon, it is 0.47 W/(m K), or 84% as much. That includes 0.19 W/(m K) of tunnelling, which was calculated again with the walls' scattering added to the modes' widths. Of the heat in those grains, tunnelling aside, half is carried below 24 cm⁻¹ and nine tenths below 90, and the lowest three branches carry 65%. With tunnelling, the conductivity within such a grain is 0.45 W/(m K) along a, 0.46 along b and 0.48 along c. Tunnelling isn't calculated again for the mean values without four-phonon scattering and with one isotope of each element, but is held at 0.18 W/(m K).", "By the fitted force constants, the lowest optical mode at Γ is 33 cm⁻¹, with 49% of its kinetic energy on Ag, 32% on Se (12% on Se3 and 11% on Se2) and 15% on Cu; and the lowest mode of the waves that double the cell, at the zone-boundary point q = (1, 0, 0) ≡ (0, 1, 0), is 25 cm⁻¹, with 68% of its kinetic energy on Ag and 30% on Se (28% on Se3). Under 40 cm⁻¹ the fit can be off by tens of cm⁻¹, and can hide a weak instability. A mode can be low because its atoms are heavy, so these shares needn't show which atom is held most loosely.", "At 600 K its phonons are strongly damped. Heat then also shifts their frequencies, which is left out, and can change the value by a third or more.", "As calculated, the crystal has no gap, or one of under 0.1 eV. Heat that electrons carry, which is most of a good metal's, is left out, and so is their scattering of phonons. An element's sites are numbered in the order in which the structure lists them.", "A separate calculation of its harmonic spectrum, by frozen waves, found no imaginary mode at its own wavevectors."]}, "run_times": {"this_property": ["Drawing of randomly displaced supercells: 2 s on 4 vCPUs (Intel Xeon).", "r²SCAN single point, 15 runs: from 4 s to 5 s (both of those: 48 atoms, 18 k-points) on one H100 GPU, summing to 60 s.", "r²SCAN single point, 88 runs: from 18 s (36 atoms, 16 k-points) to 1.7 min (60 atoms, 24 k-points) on 16 vCPUs, summing to 73 min.", "r²SCAN single point, 43 runs: from 59 s (48 atoms, 16 k-points) to 8.3 min (48 atoms, 32 k-points) on 4 vCPUs, summing to 1.7 h.", "phono3py and FourPhonon, phonon Boltzmann transport with three-phonon scattering and randomly sampled four-phonon processes, after a fit of force constants to given forces (12 atoms, 810 three-phonon q-points): 8.8 min on 16 vCPUs (AMD EPYC).", "Together these used 29 vCPU-hours and 60 s of an H100."]}}